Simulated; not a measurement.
{"formula": "SrCo2Al5", "space_group": "Immm", "property": "relaxed structure and formation energy", "method": {"name": "r²SCAN", "program": "dft", "known_error": "On magnetic metals in our tests, it missed measured formation enthalpies by 0.08 eV per atom and volumes by 2% on average. Its competing phases and elements may have used any of our builds. Put on one zero, their energies agreed within 0.13 meV per atom in nine of ten, but about one magnetic run in fifty ended in another state."}, "notes": ["A learned potential took the relaxation's first steps, and DFT finished it. No distortion of lower symmetry was looked for, except any that an order of spins or orbitals brings, so the crystal may be unstable against one.", "The hull is built from a list of measured and predicted phases of these elements, in the same method. Most of those were relaxed by a learned potential and then loosely by DFT, which in a few left the potential's cell as it was.", "In our tests the cohesive energies of 22 transition metals missed by 0.4 eV per atom on average, and a compound carries its elements' errors in proportion.", "The states at the Fermi level are averaged over about 0.1 eV.", "A label such as Al1 counts that element's sites, in the structure's order.", "Our list of phases has no other structure of this formula, so none was compared.", "r²SCAN puts the magnetic metals Cr, Fe and Co too low in energy beside many of their compounds, so one that has been made can seem unstable, most of all where that element is among its competing phases. In our tests, the formation energies of CoSb, Co₂P, Zr₂Co, HfCo₂, FeGe, FeSi and Cr₃Si lay about 0.1 to 0.2 eV per atom above measured ones, but those of Pt's alloys with Cr or Fe (CrPt₃, FePt, FePt₃ and Fe₃Pt) lay about as far below."], "caution": "Some of these results are doubtful; see the notes after them.", "structure": {"cell": {"a": 4.004, "b": 7.041, "c": 9.925}, "sites": [["Sr", "2a", 0, 0, 0], ["Co", "4j", 0.5, 0, 0.2729], ["Al", "2d", 0.5, 0, 0.5], ["Al", "8l", 0, 0.188, 0.3306]], "relaxed_in": "r²SCAN", "before_relaxation": {"source": "a calculated one from the Alexandria database", "space_group": "Immm", "cell": {"a": 3.981, "b": 7.112, "c": 9.95}, "sites": [["Sr", "2a", 0, 0, 0], ["Co", "4j", 0.5, 0, 0.2703], ["Al", "2d", 0.5, 0, 0.5], ["Al", "8l", 0, 0.1893, 0.3342]]}}, "values": {"formation_energy_eV_per_atom": -0.326, "energy_above_hull_meV_per_atom": 99, "cohesive_energy_eV_per_atom": 3.98, "band_gap_eV": 0.0, "states_at_fermi_level_per_eV_per_atom": 0.58, "unenhanced_sommerfeld_coefficient_mJ_per_K2_per_mol_of_atoms": 1.37, "density_g_per_cm3": 4.04, "volume_Å3_per_atom": 17.49, "magnetic_order": "antiferromagnetic", "kind_of_order_is_decided_in_this_method": false, "net_moment_μB_per_formula_unit": 0.0, "dimensions_of_bonding": 3, "is_polar": false, "nearest_neighbours_Å": {"Co–Al": 2.25, "Sr–Co": 3.37}, "neighbours": {"Sr": "4 Co at 3.37 Å, 14 Al (8 at 3.41, 2 at 3.52 and 4 at 3.54 Å) and 2 Sr at 4.00 Å", "Co": "7 Al (1 at 2.25, 2 at 2.42 and 4 at 2.47 Å) and 2 Sr at 3.37 Å", "Al1": "2 Co at 2.25 Å (180° apart), 8 Al at 2.93 Å and 2 Sr at 3.52 Å", "Al2": "3 Co (1 at 2.42 and 2 at 2.47 Å), 5 Al (1 at 2.65, 2 at 2.71 and 2 at 2.93 Å) and 3 Sr (2 at 3.41 and 1 at 3.54 Å) [1 more Al at 3.36 Å]"}, "lowest_mixture_of_other_formulas": [{"formula": "SrCo2Al9", "space_group": "P6/mmm", "share_of_atoms": 0.423, "formation_energy_eV_per_atom": -0.399, "structure_is_from": "the Materials Project"}, {"formula": "CoAl", "space_group": "Pm-3m", "share_of_atoms": 0.359, "formation_energy_eV_per_atom": -0.537, "structure_is_from": "the Materials Project"}, {"formula": "Sr7Al10", "space_group": "R-3m", "share_of_atoms": 0.218, "formation_energy_eV_per_atom": -0.29, "structure_is_by_analogy": true}], "energy_above_that_mixture_meV_per_atom": 99}, "notes_on_the_results": {"notes": ["The formation energy is relative to fcc Sr (ferromagnetic in r²SCAN, unlike the real metal; the moments lower that metal by about 8 meV per Sr atom), ferromagnetic fcc Co (lower in r²SCAN than its usual form) and fcc Al.", "The magnetic order is undecided, since the lowest states are too close to rank with confidence. Only some starts reach its moments, and DFT often gives such a metal moments that the real one lacks, so this one's may not be real."]}, "run_times": {"relaxation_and_ground_state": ["The learned potential PET-OMat, first guess at the structure, which DFT may not use (8 atoms): 8 s on 4 vCPUs (AMD EPYC).", "r²SCAN single point, 10 runs (8 atoms): from 4 s (288 k-points, light settings) to 28 s (288 k-points, spin-polarised, light settings) on 4 vCPUs (AMD EPYC), summing to 1.9 min.", "r²SCAN single point, 9 runs (16 atoms, spin-polarised): from 8 s (144 k-points, light settings) to 19 s (320 k-points) on 16 vCPUs, summing to 1.8 min.", "r²SCAN relaxation, 6 runs: from 10 s (8 atoms, 288 k-points, spin-polarised, 5 steps) to 53 s (16 atoms, 320 k-points, spin-polarised, 6 steps) on 16 vCPUs (AMD EPYC), summing to 1.8 min.", "r²SCAN single point with band energies (16 atoms, 320 k-points, bands at 174 k-points, spin-polarised): 29 s on 16 vCPUs (AMD EPYC).", "Together these used 72 vCPU-minutes."]}}